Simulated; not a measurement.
{"formula": "K2WO4", "space_group": "C2/m", "property": "relaxed structure and ground state", "method": {"name": "RPBE", "program": "dft", "in_general": "The crystal is relaxed with density functional theory in a plane-wave PAW code, using RPBE, a GGA functional, with spin. DFT starts from a learned potential's guess (PET-MAD or PET-OMat) where that lies near the starting structure, and from the starting structure too where the guess goes far. A few collinear magnetic orders are tried wherever a moment survives, and the relaxation keeps the starting symmetry unless such an order lowers it. All this is at 0 K, for perfectly ordered crystals, without zero-point energy, spin–orbit coupling, a Hubbard U or long-range dispersion forces."}, "values": {"volume_Å3_per_atom": 21.01, "density_g_per_cm3": 3.68, "formation_energy_eV_per_atom": -2.146, "band_gap_eV": 4.57, "least_direct_gap_eV": 4.7, "magnetic_order": "none"}, "structure": {"cell": {"a": 12.84, "b": 6.465, "c": 7.893, "beta": 116.1}, "sites": [["K", "4i", 0.0116, 0, 0.2359], ["K", "4i", 0.3437, 0, 0.2493], ["W", "4i", 0.3207, 0, 0.7675], ["O", "4i", 0.1667, 0, 0.6174], ["O", "4i", 0.4036, 0, 0.6332], ["O", "8j", 0.1454, 0.2719, 0.0868]], "relaxed_in": "RPBE", "starting_structure": "a measured one from the Crystallography Open Database", "before_relaxation": {"space_group": "C2/m", "cell": {"a": 12.39, "b": 6.105, "c": 7.56, "beta": 115.96}, "sites": [["K", "4i", 0.01, 0, 0.235], ["K", "4i", 0.346, 0, 0.259], ["W", "4i", 0.3245, 0, 0.7725], ["O", "4i", 0.164, 0, 0.623], ["O", "4i", 0.416, 0, 0.649], ["O", "8j", 0.141, 0.261, 0.074]]}}, "measured": ["Measured at an unlisted temperature: a = 12.390 Å, b = 6.105 Å, c = 7.560 Å and β = 115.96° (Koster et al., Acta Crystallographica B 25, 1704, 1969; COD 2107025). The relaxed volume is 14.4% larger. In the measured cell, the relaxed fractional coordinates put every atom within 0.15 Å of its measured place."], "notes_on_the_results": {"notes": ["Relaxed K₂WO₄: space group C2/m, 14 atoms in the primitive cell, 21.01 Å³ per atom, 3.68 g/cm³", "Neighbours: K1 has 8 O (6 at 2.78 to 3.03 and 2 at 3.42 Å). K2 has 8 O at 2.78 to 3.42 Å. W has 4 O at 1.80 Å [WO₄ tetrahedron]. O1 has 1 W at 1.80 Å and 4 K (1 at 2.78, 1 at 2.99 and 2 at 3.42 Å). O2 has 1 W at 1.80 Å and 4 K (1 at 2.78, 1 at 2.96 and 2 at 3.42 Å). O3 has 1 W at 1.80 Å and 4 K at 2.89 to 3.09 Å. The shortest K–K distance is 3.60 Å and K–W 3.68 Å.", "Formation energy: −2.146 eV per atom, from bcc K (space group Im-3m), bcc W (space group Im-3m) and O₂ molecules.", "Magnetism: no moments survive from a start with parallel spins.", "Band gap (RPBE): 4.57 eV, indirect, from the zone-boundary point k = (1, 0, −0.5) to Γ. The least direct gap is 4.70 eV, at Γ. Here k is in the reciprocal axes of the conventional cell."]}, "run_times": {"this_calculation": ["RPBE single point, 2 runs (14 atoms): 8 s (36 k-points, spin-polarised) and 10 s (144 k-points) on 4 vCPUs (AMD EPYC).", "RPBE relaxation, 2 runs (14 atoms, 36 k-points): 6 s (2 steps) and 13 s (7 steps) on 4 vCPUs (AMD EPYC).", "RPBE single point with band energies, 3 runs (14 atoms, 36 k-points): from 5 s (bands at 19 k-points) to 11 s (bands at 79 k-points) on 4 vCPUs (AMD EPYC), summing to 22 s.", "Together these used 3.9 vCPU-minutes."]}}